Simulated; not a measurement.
{"formula": "CaRu2Zn2C", "space_group": "P4/mmm", "property": "electric field gradients and quadrupole couplings", "method": {"name": "r²SCAN", "program": "dft", "known_error": "In our tests on 74 crystals, 83 quadrupole couplings of various elements lay typically 10% from the measured ones, and within 25% four times in five, though small ones can be far off."}, "notes": ["The gradients are for atoms at rest. Vzz is the tensor's principal value of largest size. A coupling is the size of eQVzz/h, for the isotope's tabulated quadrupole moment Q (Stone, IAEA, INDC(NDS)-0833, 2021)."], "caution": "Some of these results are doubtful; see the notes after them.", "structure": {"cell": {"a": 4.072, "c": 5.519}, "sites": [["Ca", "1a", 0, 0, 0], ["Ru", "2e", 0, 0.5, 0.5], ["Zn", "2h", 0.5, 0.5, 0.221], ["C", "1b", 0, 0, 0.5]], "relaxed_in": "r²SCAN", "starting_structure": "a calculated one from the Alexandria database"}, "values": {"sites": {"Ca": {"Vzz_1e21_V_per_m2": -1.59, "asymmetry": 0.0, "isotope": "43Ca", "quadrupole_coupling_size_MHz": 1.57, "highest_NQR_line_MHz": 0.336}, "Ru": {"Vzz_1e21_V_per_m2": 11.5, "asymmetry": 0.18, "isotope": "101Ru", "quadrupole_coupling_size_MHz": 128, "highest_NQR_line_MHz": 38.2}, "Zn": {"Vzz_1e21_V_per_m2": -5.01, "asymmetry": 0.0, "Vzz_axis": "along c (towards a neighbouring Zn)", "isotope": "67Zn", "quadrupole_coupling_size_MHz": 14.8, "highest_NQR_line_MHz": 4.43}, "C": {"Vzz_1e21_V_per_m2": 3.93, "asymmetry": 0.0}}}, "ground_state": {"method": "r²SCAN", "program": "dft", "energy_above_hull_meV_per_atom": 0, "magnetic_order": "none"}, "notes_on_the_results": {"notes": ["At Ca, Ru and C, a coarser mesh of k-points may change the gradient by up to a quarter, or by 0.04 × 10²¹ V/m² where it is small."]}, "run_times": {"this_property": ["r²SCAN single point with electric field gradients (6 atoms, 4,312 k-points): 10 s on 16 vCPUs (AMD EPYC).", "r²SCAN single point with electric field gradients (6 atoms, 1,936 k-points): 20 s on 4 vCPUs (AMD EPYC).", "Together these used 4.0 vCPU-minutes."]}}